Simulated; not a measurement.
{"series": "A monolayer of Ga₂Se₃", "what_changes": "the biaxial strain", "about": "These values are gathered from the members' own records, and the series may have further members that aren't given here. A pair of members is compared in the methods that have both. The methods disagree on it if two put it in opposite orders, each by more than any stated margin, and it's otherwise too close to tell if one is within that margin. Signs are counted likewise. A percentage is null where the mean size is within the margin. Agreement between methods doesn't show that they're right.", "quantities": [{"quantity": "the size of the polarisation, in pC/m", "methods_and_checks": ["Plane-wave PAW DFT in VASP, for free-standing layers with static nuclei, each in its method's own structure. Any values in HSE06 or the RPA are instead single points on the r²SCAN+rVV10 structures. Each layer's type of structure is assumed, and it may never have been made in that form. The cell is hexagonal, with 5 atoms. In the polar form the planes are stacked as AbBcA from the bottom, so that the lower metal is fourfold and the upper one sixfold, and reversal swaps those. The polar shift is the middle anion's height over the metals' mean. A metal counts as sixfold if its second distance to that anion is under 1.38 times its first, unless both metals' are over 1.3 times and they have slid over 0.3 of the lattice constant from the stacking AbCaB. The barrier is the top of the path over the polar form, with that form's lattice held. Polarisations, energies and gaps weren't checked against measurements. r²SCAN+rVV10's polar displacements are 21% off those measured in bulk crystals."], "members": [{"member": "−4% strain", "note": "In PBEsol and LDA its energies are single points with 18×18 k-points, which is finer than in most cases. Its own record lists a doubt.", "r²SCAN+rVV10": 12.19, "r²SCAN": 12.07, "PBEsol": 11.02, "LDA": 11.25, "HSE06": 12.61}, {"member": "−2% strain", "note": "Its own record lists a doubt.", "r²SCAN+rVV10": 11.83, "r²SCAN": 11.68, "PBEsol": 10.77, "LDA": 11.03, "HSE06": 12.24}, {"member": "−1% strain", "note": "Its own record lists a doubt.", "r²SCAN+rVV10": 11.62, "r²SCAN": 11.46, "PBEsol": 10.62, "LDA": 10.88, "HSE06": 12.02}, {"member": "0% strain", "note": "Its own record lists a doubt.", "r²SCAN+rVV10": 11.38, "r²SCAN": 11.2, "PBEsol": 10.42, "LDA": 10.7, "HSE06": 11.77}, {"member": "+1% strain", "note": "In r²SCAN another form lies lower. In r²SCAN its path has a deeper well, and so a climb that is greater than the barrier.", "r²SCAN+rVV10": 11.11, "r²SCAN": 10.92, "PBEsol": 10.22, "LDA": 10.51, "HSE06": 11.5}, {"member": "+2% strain", "note": "In r²SCAN+rVV10 and r²SCAN another form lies lower. In r²SCAN+rVV10, r²SCAN and HSE06 its path has a deeper well, and so a climb that is greater than the barrier.", "r²SCAN+rVV10": 10.85, "r²SCAN": 10.64, "PBEsol": 9.99, "LDA": 10.29, "HSE06": 11.23}, {"member": "+4% strain", "note": "In r²SCAN+rVV10 and r²SCAN another form lies lower. In r²SCAN+rVV10, r²SCAN and HSE06 its path has a deeper well, and so a climb that is greater than the barrier. In PBEsol its energies are single points with 18×18 k-points, which is finer than in most cases. Its HSE06 values are at 600 eV and 9×9 k-points, which is finer than in most cases.", "r²SCAN+rVV10": 10.27, "r²SCAN": 10.03, "PBEsol": 9.49, "LDA": 9.82, "HSE06": 10.65}], "agreement": {"margin": 0.1, "all methods": {"on_each_member's_sign": {"agree": 7, "disagree": 0}, "on_each_pair's_order": {"agree": 21, "disagree": 0}}, "r²SCAN against r²SCAN+rVV10": {"on_each_member's_sign": {"agree": 7, "disagree": 0}, "on_each_pair's_order": {"agree": 21, "disagree": 0}, "mean_difference": -0.179, "mean_absolute_difference_as_percent_of_the_mean_size": 1.6, "mean_absolute_difference_in_changes_between_members_as_percent_of_their_mean_size": 6.2}, "PBEsol against r²SCAN+rVV10": {"on_each_member's_sign": {"agree": 7, "disagree": 0}, "on_each_pair's_order": {"agree": 21, "disagree": 0}, "mean_difference": -0.96, "mean_absolute_difference_as_percent_of_the_mean_size": 8.5, "mean_absolute_difference_in_changes_between_members_as_percent_of_their_mean_size": 20.4}, "LDA against r²SCAN+rVV10": {"on_each_member's_sign": {"agree": 7, "disagree": 0}, "on_each_pair's_order": {"agree": 21, "disagree": 0}, "mean_difference": -0.681, "mean_absolute_difference_as_percent_of_the_mean_size": 6.0, "mean_absolute_difference_in_changes_between_members_as_percent_of_their_mean_size": 25.4}, "HSE06 against r²SCAN+rVV10": {"on_each_member's_sign": {"agree": 7, "disagree": 0}, "on_each_pair's_order": {"agree": 21, "disagree": 0}, "mean_difference": 0.396, "mean_absolute_difference_as_percent_of_the_mean_size": 3.5, "mean_absolute_difference_in_changes_between_members_as_percent_of_their_mean_size": 2.3}}}, {"quantity": "the barrier to uniform reversal with the lattice held, in meV per cell", "methods_and_checks": ["Plane-wave PAW DFT in VASP, for free-standing layers with static nuclei, each in its method's own structure. Any values in HSE06 or the RPA are instead single points on the r²SCAN+rVV10 structures. Each layer's type of structure is assumed, and it may never have been made in that form. The cell is hexagonal, with 5 atoms. In the polar form the planes are stacked as AbBcA from the bottom, so that the lower metal is fourfold and the upper one sixfold, and reversal swaps those. The polar shift is the middle anion's height over the metals' mean. A metal counts as sixfold if its second distance to that anion is under 1.38 times its first, unless both metals' are over 1.3 times and they have slid over 0.3 of the lattice constant from the stacking AbCaB. The barrier is the top of the path over the polar form, with that form's lattice held. Polarisations, energies and gaps weren't checked against measurements. r²SCAN+rVV10's polar displacements are 21% off those measured in bulk crystals."], "members": [{"member": "−4% strain", "note": "In PBEsol and LDA its energies are single points with 18×18 k-points, which is finer than in most cases. Its own record lists a doubt.", "r²SCAN+rVV10": 100.15, "r²SCAN": 89.49, "PBEsol": 45.18, "LDA": 44.31, "HSE06": 85.39}, {"member": "−2% strain", "note": "Its own record lists a doubt.", "r²SCAN+rVV10": 70.53, "r²SCAN": 55.81, "PBEsol": 87.14, "LDA": 80.61, "HSE06": 56.47}, {"member": "−1% strain", "note": "Its own record lists a doubt.", "r²SCAN+rVV10": 55.52, "r²SCAN": 42.36, "PBEsol": 92.69, "LDA": 99.81, "HSE06": 40.82}, {"member": "0% strain", "note": "Its own record lists a doubt.", "r²SCAN+rVV10": 42.11, "r²SCAN": 30.64, "PBEsol": 81.69, "LDA": 92.82, "HSE06": 27.68}, {"member": "+1% strain", "note": "In r²SCAN another form lies lower. In r²SCAN its path has a deeper well, and so a climb that is greater than the barrier.", "r²SCAN+rVV10": 30.8, "r²SCAN": 22.13, "PBEsol": 69.97, "LDA": 80.83, "HSE06": 18.34}, {"member": "+2% strain", "note": "In r²SCAN+rVV10 and r²SCAN another form lies lower. In r²SCAN+rVV10, r²SCAN and HSE06 its path has a deeper well, and so a climb that is greater than the barrier.", "r²SCAN+rVV10": 22.14, "r²SCAN": 15.72, "PBEsol": 58.82, "LDA": 69.24, "HSE06": 12.03}, {"member": "+4% strain", "note": "In r²SCAN+rVV10 and r²SCAN another form lies lower. In r²SCAN+rVV10, r²SCAN and HSE06 its path has a deeper well, and so a climb that is greater than the barrier. In PBEsol its energies are single points with 18×18 k-points, which is finer than in most cases. Its HSE06 values are at 600 eV and 9×9 k-points, which is finer than in most cases.", "r²SCAN+rVV10": 12.55, "r²SCAN": 8.67, "PBEsol": 39.86, "LDA": 47.67, "HSE06": 6.02}], "agreement": {"margin": 0.5, "all methods": {"on_each_member's_sign": {"agree": 7, "disagree": 0}, "on_each_pair's_order": {"agree": 12, "disagree": 8, "too_close_to_tell": 1}}, "r²SCAN against r²SCAN+rVV10": {"on_each_member's_sign": {"agree": 7, "disagree": 0}, "on_each_pair's_order": {"agree": 21, "disagree": 0}, "mean_difference": -9.85, "mean_absolute_difference_as_percent_of_the_mean_size": 20.7, "mean_absolute_difference_in_changes_between_members_as_percent_of_their_mean_size": 12.7}, "PBEsol against r²SCAN+rVV10": {"on_each_member's_sign": {"agree": 7, "disagree": 0}, "on_each_pair's_order": {"agree": 15, "disagree": 6}, "mean_difference": 20.2, "mean_absolute_difference_as_percent_of_the_mean_size": 75.3, "mean_absolute_difference_in_changes_between_members_as_percent_of_their_mean_size": 88.1}, "LDA against r²SCAN+rVV10": {"on_each_member's_sign": {"agree": 7, "disagree": 0}, "on_each_pair's_order": {"agree": 12, "disagree": 8, "too_close_to_tell": 1}, "mean_difference": 25.9, "mean_absolute_difference_as_percent_of_the_mean_size": 87.8, "mean_absolute_difference_in_changes_between_members_as_percent_of_their_mean_size": 107.1}, "HSE06 against r²SCAN+rVV10": {"on_each_member's_sign": {"agree": 7, "disagree": 0}, "on_each_pair's_order": {"agree": 21, "disagree": 0}, "mean_difference": -12.4, "mean_absolute_difference_as_percent_of_the_mean_size": 26.1, "mean_absolute_difference_in_changes_between_members_as_percent_of_their_mean_size": 9.3}}}, {"quantity": "the energy with sixfold metals and the middle anion centred (AbCaB) over the polar form's, on that form's lattice, in meV per cell", "methods_and_checks": ["Plane-wave PAW DFT in VASP, for free-standing layers with static nuclei, each in its method's own structure. Any values in HSE06 or the RPA are instead single points on the r²SCAN+rVV10 structures. Each layer's type of structure is assumed, and it may never have been made in that form. The cell is hexagonal, with 5 atoms. In the polar form the planes are stacked as AbBcA from the bottom, so that the lower metal is fourfold and the upper one sixfold, and reversal swaps those. The polar shift is the middle anion's height over the metals' mean. A metal counts as sixfold if its second distance to that anion is under 1.38 times its first, unless both metals' are over 1.3 times and they have slid over 0.3 of the lattice constant from the stacking AbCaB. The barrier is the top of the path over the polar form, with that form's lattice held. Polarisations, energies and gaps weren't checked against measurements. r²SCAN+rVV10's polar displacements are 21% off those measured in bulk crystals."], "members": [{"member": "−4% strain", "note": "In PBEsol and LDA its energies are single points with 18×18 k-points, which is finer than in most cases. Its own record lists a doubt.", "r²SCAN+rVV10": 285.48, "r²SCAN": 337.04, "PBEsol": 166.65, "LDA": 147.52, "HSE06": 325.88}, {"member": "−2% strain", "note": "Its own record lists a doubt.", "r²SCAN+rVV10": 374.23, "r²SCAN": 427.48, "PBEsol": 262.75, "LDA": 238.51, "HSE06": 420.28}, {"member": "−1% strain", "note": "Its own record lists a doubt.", "r²SCAN+rVV10": 418.95, "r²SCAN": 472.99, "PBEsol": 311.58, "LDA": 291.38, "HSE06": 468.04}, {"member": "0% strain", "note": "Its own record lists a doubt.", "r²SCAN+rVV10": 463.84, "r²SCAN": 518.63, "PBEsol": 355.42, "LDA": 339.89, "HSE06": 515.83}, {"member": "+1% strain", "note": "In r²SCAN another form lies lower. In r²SCAN its path has a deeper well, and so a climb that is greater than the barrier.", "r²SCAN+rVV10": 508.8, "r²SCAN": 564.26, "PBEsol": 398.51, "LDA": 383.62, "HSE06": 563.76}, {"member": "+2% strain", "note": "In r²SCAN+rVV10 and r²SCAN another form lies lower. In r²SCAN+rVV10, r²SCAN and HSE06 its path has a deeper well, and so a climb that is greater than the barrier.", "r²SCAN+rVV10": 553.69, "r²SCAN": 609.72, "PBEsol": 441.48, "LDA": 426.24, "HSE06": 611.65}, {"member": "+4% strain", "note": "In r²SCAN+rVV10 and r²SCAN another form lies lower. In r²SCAN+rVV10, r²SCAN and HSE06 its path has a deeper well, and so a climb that is greater than the barrier. In PBEsol its energies are single points with 18×18 k-points, which is finer than in most cases. Its HSE06 values are at 600 eV and 9×9 k-points, which is finer than in most cases.", "r²SCAN+rVV10": 642.71, "r²SCAN": 699.68, "PBEsol": 523.0, "LDA": 510.84, "HSE06": 706.55}], "agreement": {"margin": 0.5, "all methods": {"on_each_member's_sign": {"agree": 7, "disagree": 0}, "on_each_pair's_order": {"agree": 21, "disagree": 0}}, "r²SCAN against r²SCAN+rVV10": {"on_each_member's_sign": {"agree": 7, "disagree": 0}, "on_each_pair's_order": {"agree": 21, "disagree": 0}, "mean_difference": 54.6, "mean_absolute_difference_as_percent_of_the_mean_size": 11.8, "mean_absolute_difference_in_changes_between_members_as_percent_of_their_mean_size": 1.5}, "PBEsol against r²SCAN+rVV10": {"on_each_member's_sign": {"agree": 7, "disagree": 0}, "on_each_pair's_order": {"agree": 21, "disagree": 0}, "mean_difference": -113.0, "mean_absolute_difference_as_percent_of_the_mean_size": 24.3, "mean_absolute_difference_in_changes_between_members_as_percent_of_their_mean_size": 3.9}, "LDA against r²SCAN+rVV10": {"on_each_member's_sign": {"agree": 7, "disagree": 0}, "on_each_pair's_order": {"agree": 21, "disagree": 0}, "mean_difference": -130.0, "mean_absolute_difference_as_percent_of_the_mean_size": 28.0, "mean_absolute_difference_in_changes_between_members_as_percent_of_their_mean_size": 4.4}, "HSE06 against r²SCAN+rVV10": {"on_each_member's_sign": {"agree": 7, "disagree": 0}, "on_each_pair's_order": {"agree": 21, "disagree": 0}, "mean_difference": 52.0, "mean_absolute_difference_as_percent_of_the_mean_size": 11.2, "mean_absolute_difference_in_changes_between_members_as_percent_of_their_mean_size": 6.6}}}, {"quantity": "the polar shift, in Å", "methods_and_checks": ["Plane-wave PAW DFT in VASP, for free-standing layers with static nuclei, each in its method's own structure. Any values in HSE06 or the RPA are instead single points on the r²SCAN+rVV10 structures. Each layer's type of structure is assumed, and it may never have been made in that form. The cell is hexagonal, with 5 atoms. In the polar form the planes are stacked as AbBcA from the bottom, so that the lower metal is fourfold and the upper one sixfold, and reversal swaps those. The polar shift is the middle anion's height over the metals' mean. A metal counts as sixfold if its second distance to that anion is under 1.38 times its first, unless both metals' are over 1.3 times and they have slid over 0.3 of the lattice constant from the stacking AbCaB. The barrier is the top of the path over the polar form, with that form's lattice held. Polarisations, energies and gaps weren't checked against measurements. r²SCAN+rVV10's polar displacements are 21% off those measured in bulk crystals."], "members": [{"member": "−4% strain", "note": "In PBEsol and LDA its energies are single points with 18×18 k-points, which is finer than in most cases. Its own record lists a doubt.", "r²SCAN+rVV10": 0.344, "r²SCAN": 0.345, "PBEsol": 0.358, "LDA": 0.356}, {"member": "−2% strain", "note": "Its own record lists a doubt.", "r²SCAN+rVV10": 0.353, "r²SCAN": 0.353, "PBEsol": 0.368, "LDA": 0.366}, {"member": "−1% strain", "note": "Its own record lists a doubt.", "r²SCAN+rVV10": 0.357, "r²SCAN": 0.358, "PBEsol": 0.373, "LDA": 0.371}, {"member": "0% strain", "note": "Its own record lists a doubt.", "r²SCAN+rVV10": 0.361, "r²SCAN": 0.362, "PBEsol": 0.378, "LDA": 0.375}, {"member": "+1% strain", "note": "In r²SCAN another form lies lower. In r²SCAN its path has a deeper well, and so a climb that is greater than the barrier.", "r²SCAN+rVV10": 0.365, "r²SCAN": 0.366, "PBEsol": 0.383, "LDA": 0.38}, {"member": "+2% strain", "note": "In r²SCAN+rVV10 and r²SCAN another form lies lower. In r²SCAN+rVV10, r²SCAN and HSE06 its path has a deeper well, and so a climb that is greater than the barrier.", "r²SCAN+rVV10": 0.37, "r²SCAN": 0.371, "PBEsol": 0.388, "LDA": 0.385}, {"member": "+4% strain", "note": "In r²SCAN+rVV10 and r²SCAN another form lies lower. In r²SCAN+rVV10, r²SCAN and HSE06 its path has a deeper well, and so a climb that is greater than the barrier. In PBEsol its energies are single points with 18×18 k-points, which is finer than in most cases. Its HSE06 values are at 600 eV and 9×9 k-points, which is finer than in most cases.", "r²SCAN+rVV10": 0.38, "r²SCAN": 0.381, "PBEsol": 0.4, "LDA": 0.397}], "agreement": {"margin": 0.01, "all methods": {"on_each_member's_sign": {"agree": 7, "disagree": 0}, "on_each_pair's_order": {"agree": 12, "disagree": 0, "too_close_to_tell": 9}}, "r²SCAN against r²SCAN+rVV10": {"on_each_member's_sign": {"agree": 7, "disagree": 0}, "on_each_pair's_order": {"agree": 12, "disagree": 0, "too_close_to_tell": 9}, "mean_difference": 0.000857, "mean_absolute_difference_as_percent_of_the_mean_size": 0.2, "mean_absolute_difference_in_changes_between_members_as_percent_of_their_mean_size": 2.0}, "PBEsol against r²SCAN+rVV10": {"on_each_member's_sign": {"agree": 7, "disagree": 0}, "on_each_pair's_order": {"agree": 12, "disagree": 0, "too_close_to_tell": 9}, "mean_difference": 0.0169, "mean_absolute_difference_as_percent_of_the_mean_size": 4.7, "mean_absolute_difference_in_changes_between_members_as_percent_of_their_mean_size": 17.3}, "LDA against r²SCAN+rVV10": {"on_each_member's_sign": {"agree": 7, "disagree": 0}, "on_each_pair's_order": {"agree": 12, "disagree": 0, "too_close_to_tell": 9}, "mean_difference": 0.0143, "mean_absolute_difference_as_percent_of_the_mean_size": 4.0, "mean_absolute_difference_in_changes_between_members_as_percent_of_their_mean_size": 13.3}}}, {"quantity": "the gap, in eV", "methods_and_checks": ["Plane-wave PAW DFT in VASP, for free-standing layers with static nuclei, each in its method's own structure. Any values in HSE06 or the RPA are instead single points on the r²SCAN+rVV10 structures. Each layer's type of structure is assumed, and it may never have been made in that form. The cell is hexagonal, with 5 atoms. In the polar form the planes are stacked as AbBcA from the bottom, so that the lower metal is fourfold and the upper one sixfold, and reversal swaps those. The polar shift is the middle anion's height over the metals' mean. A metal counts as sixfold if its second distance to that anion is under 1.38 times its first, unless both metals' are over 1.3 times and they have slid over 0.3 of the lattice constant from the stacking AbCaB. The barrier is the top of the path over the polar form, with that form's lattice held. Polarisations, energies and gaps weren't checked against measurements. r²SCAN+rVV10's polar displacements are 21% off those measured in bulk crystals."], "members": [{"member": "−4% strain", "note": "In PBEsol and LDA its energies are single points with 18×18 k-points, which is finer than in most cases. Its own record lists a doubt.", "r²SCAN+rVV10": 1.235, "r²SCAN": 1.276, "PBEsol": 0.854, "PBEsol with spin–orbit coupling": 0.84, "LDA": 0.784, "HSE06": 1.685}, {"member": "−2% strain", "note": "Its own record lists a doubt.", "r²SCAN+rVV10": 1.376, "r²SCAN": 1.41, "PBEsol": 1.003, "PBEsol with spin–orbit coupling": 0.989, "LDA": 0.939, "HSE06": 1.83}, {"member": "−1% strain", "note": "Its own record lists a doubt.", "r²SCAN+rVV10": 1.434, "r²SCAN": 1.465, "PBEsol": 1.066, "PBEsol with spin–orbit coupling": 1.05, "LDA": 1.003, "HSE06": 1.889}, {"member": "0% strain", "note": "Its own record lists a doubt.", "r²SCAN+rVV10": 1.467, "r²SCAN": 1.439, "PBEsol": 1.011, "PBEsol with spin–orbit coupling": 1.007, "LDA": 0.997, "HSE06": 1.862}, {"member": "+1% strain", "note": "In r²SCAN another form lies lower. In r²SCAN its path has a deeper well, and so a climb that is greater than the barrier.", "r²SCAN+rVV10": 1.388, "r²SCAN": 1.359, "PBEsol": 0.946, "PBEsol with spin–orbit coupling": 0.941, "LDA": 0.93, "HSE06": 1.782}, {"member": "+2% strain", "note": "In r²SCAN+rVV10 and r²SCAN another form lies lower. In r²SCAN+rVV10, r²SCAN and HSE06 its path has a deeper well, and so a climb that is greater than the barrier.", "r²SCAN+rVV10": 1.305, "r²SCAN": 1.276, "PBEsol": 0.879, "PBEsol with spin–orbit coupling": 0.872, "LDA": 0.861, "HSE06": 1.695}, {"member": "+4% strain", "note": "In r²SCAN+rVV10 and r²SCAN another form lies lower. In r²SCAN+rVV10, r²SCAN and HSE06 its path has a deeper well, and so a climb that is greater than the barrier. In PBEsol its energies are single points with 18×18 k-points, which is finer than in most cases. Its HSE06 values are at 600 eV and 9×9 k-points, which is finer than in most cases.", "r²SCAN+rVV10": 1.139, "r²SCAN": 1.111, "PBEsol": 0.746, "PBEsol with spin–orbit coupling": 0.736, "LDA": 0.721, "HSE06": 1.522}], "agreement": {"margin": 0.02, "all methods": {"on_each_member's_sign": {"agree": 7, "disagree": 0}, "on_each_pair's_order": {"agree": 17, "disagree": 1, "too_close_to_tell": 3}}, "r²SCAN against r²SCAN+rVV10": {"on_each_member's_sign": {"agree": 7, "disagree": 0}, "on_each_pair's_order": {"agree": 18, "disagree": 1, "too_close_to_tell": 2}, "mean_difference": -0.00114, "mean_absolute_difference_as_percent_of_the_mean_size": 2.4, "mean_absolute_difference_in_changes_between_members_as_percent_of_their_mean_size": 27.0}, "PBEsol against r²SCAN+rVV10": {"on_each_member's_sign": {"agree": 7, "disagree": 0}, "on_each_pair's_order": {"agree": 18, "disagree": 1, "too_close_to_tell": 2}, "mean_difference": -0.406, "mean_absolute_difference_as_percent_of_the_mean_size": 30.4, "mean_absolute_difference_in_changes_between_members_as_percent_of_their_mean_size": 30.5}, "PBEsol with spin–orbit coupling against r²SCAN+rVV10": {"on_each_member's_sign": {"agree": 7, "disagree": 0}, "on_each_pair's_order": {"agree": 18, "disagree": 1, "too_close_to_tell": 2}, "mean_difference": -0.416, "mean_absolute_difference_as_percent_of_the_mean_size": 31.1, "mean_absolute_difference_in_changes_between_members_as_percent_of_their_mean_size": 26.3}, "LDA against r²SCAN+rVV10": {"on_each_member's_sign": {"agree": 7, "disagree": 0}, "on_each_pair's_order": {"agree": 19, "disagree": 0, "too_close_to_tell": 2}, "mean_difference": -0.444, "mean_absolute_difference_as_percent_of_the_mean_size": 33.3, "mean_absolute_difference_in_changes_between_members_as_percent_of_their_mean_size": 15.3}, "HSE06 against r²SCAN+rVV10": {"on_each_member's_sign": {"agree": 7, "disagree": 0}, "on_each_pair's_order": {"agree": 18, "disagree": 1, "too_close_to_tell": 2}, "mean_difference": 0.417, "mean_absolute_difference_as_percent_of_the_mean_size": 31.3, "mean_absolute_difference_in_changes_between_members_as_percent_of_their_mean_size": 27.3}}}]}